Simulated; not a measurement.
{"formula": "Dy3CoGaSe7", "space_group": "P6_3", "property": "surface energy and band edges", "of": {"face": "(1 0 -1 0)", "termination": "Se, with Se at 0.39 Å and Dy at 0.91 Å beneath it as cut"}, "method": {"name": "r²SCAN on a slab, with HSE06 for the band edges that are marked so", "program": "our DFT code"}, "notes": ["The cut breaks 12.4 Dy–Se (2.87 to 3.15 Å) bonds per nm², for the two new faces together.", "The slab is bare and stoichiometric. A learned potential (PET-OMat) chose its cut and starting positions, from which r²SCAN relaxed it, with its middle held.", "The remaining notes are on the crystal's structure and ground state.", "Dy is calculated as trivalent, with its 4f electrons held in the core, so their moment and levels are left out. Its PAW file is pslibrary's, regenerated with an added f projector that was set by agreement with VASP.", "r²SCAN can choose the wrong magnetic order, or give one to a crystal that really has none."], "caution": "Some of these results are doubtful; see the notes after them.", "values": {"surface_energy_J_per_m2": null, "ionisation_energy_eV": null, "electron_affinity_eV": null}, "structure": {"cell": {"a": 10.004, "c": 6.445}, "sites": [["Dy", "6c", 0.1577, 0.3764, 0], ["Co", "2a", 0, 0, 0.331], ["Ga", "2b", "1/3", "2/3", 0.4226], ["Se", "2b", "1/3", "2/3", 0.7919], ["Se", "6c", 0.085, 0.5651, 0.2653], ["Se", "6c", 0.1053, 0.2383, 0.5927]], "relaxed_in": "r²SCAN", "starting_structure": "a calculated one from the Materials Project", "slab": {"atoms": 96, "thickness_A": 34.7, "surface_cell": {"a": 6.44, "b": 10.0, "gamma": 90.0}}}, "ground_state": {"method": "r²SCAN", "program": "our DFT code", "energy_above_hull_meV_per_atom": 42, "magnetic_order_without_4f_moments": "antiferromagnetic"}, "notes_on_the_results": {"notes": ["The slab, or the cell that it's set against, may not have kept the crystal's state of spins and orbitals. So its figures are unreliable, and none is given as a value.", "The remaining notes are on the crystal's structure and ground state.", "In its magnetic order, a distortion shifts atoms by up to 0.06 Å, which is averaged out in the structure that is given.", "Without a U, the gap in r²SCAN of a compound with moments on an open d shell can be several times too narrow."], "on_the_method": {"known_error": "None applies, since it gives no value."}}, "run_times": {"this_property": ["The learned potential PET-OMat, first guess at the structure, which DFT may not use (48 atoms): 8 s on 4 vCPUs (AMD EPYC).", "The learned potential PET-OMat, screening and relaxations of candidate slabs, 3 runs (at most 96 atoms): from 2.0 min (1 face) to 5.1 min (8 faces) on 16 vCPUs, summing to 9.5 min.", "Our DFT code, r²SCAN relaxation in a fixed cell, 6 runs (spin-polarised, cell with vacuum): from 6.7 min (48 atoms, 12 k-points, 7 steps) to 28 min (96 atoms, 6 k-points, 8 steps) on 16 vCPUs (Intel Xeon), summing to 91 min.", "Our DFT code, r²SCAN relaxation in a fixed cell, 2 runs (144 atoms, spin-polarised, cell with vacuum): 28 min (4 k-points, 7 steps) and 51 min (8 k-points, 6 steps) on 32 vCPUs (Intel Xeon).", "Our DFT code, r²SCAN single point, 16 runs (spin-polarised): from 92 s (48 atoms, 6 k-points, cell with vacuum) to 33 min (144 atoms, 6 k-points, cell with vacuum) on 16 vCPUs, summing to 2.7 h.", "Our DFT code, r²SCAN single point, 5 runs (144 atoms, spin-polarised, cell with vacuum): from 20 min (15 k-points) to 54 min (24 k-points) on 32 vCPUs (Intel Xeon), summing to 2.9 h.", "Our DFT code, r²SCAN single point with band energies, 4 runs (spin-polarised): from 31 s (48 atoms, 6 k-points, bands at 1 k-point) to 23 min (96 atoms, 15 k-points, bands at 17 k-points, cell with vacuum) on 16 vCPUs (Intel Xeon), summing to 41 min.", "Our DFT code, r²SCAN single point with band energies (144 atoms, 15 k-points, bands at 10 k-points, spin-polarised, cell with vacuum): 41 min on 32 vCPUs (AMD EPYC).", "Our DFT code, HSE06 single point with band energies, 2 runs (48 atoms, 4 k-points, bands at 3 k-points, spin-polarised): 83 min to 4.2 h each on 32 vCPUs (AMD EPYC).", "Our DFT code, PBEsol+U single point, 2 runs (48 atoms, 4 k-points, spin-polarised): 26 to 62 s each on 16 vCPUs (AMD EPYC).", "Our DFT code, PBEsol+U search for the lowest filling of the orbitals (48 atoms, 4 k-points, spin-polarised, light settings): 8.4 min on 16 vCPUs (AMD EPYC).", "Our DFT code, HSE06 single point, 2 runs (48 atoms, 6 k-points, spin-polarised, cell with vacuum): 5.0 to 6.7 h each on 32 vCPUs (Intel Xeon).", "Our DFT code, HSE06 single point, with its SCF unconverged (48 atoms, 6 k-points, spin-polarised, cell with vacuum): 17 min on 32 vCPUs (Intel Xeon).", "Together these used 804 vCPU-hours.", "These runs were for 6 cuts of its faces together."]}}